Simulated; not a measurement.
{"formula": "Cs3AuO", "space_group": "P6_3/mmc", "property": "Mössbauer parameters", "of": {"nucleus": "197Au"}, "method": {"name": "r²SCAN+rVV10", "program": "dft", "known_error": "Those of linear gold(I) were 11 to 38% too small, and those of square-planar gold(III) up to 1.9 mm/s off, most of all where the measured one is near zero."}, "notes": ["Spin–orbit coupling is left out, which can move the gradients at and beside Au. In our tests it moved some heavy elements' by next to nothing, and Bi's in Bi₂Se₃ by over half.", "The line was fitted to shifts from −1.47 to +2.45 mm/s, so one outside that range may be further off.", "The remaining notes are on the crystal's structure and ground state.", "In our tests on compounds of Rh, Ir, Pd, Pt or Au with oxygen or a halogen, the gap in r²SCAN+rVV10 was typically 30 to 50% narrower than HSE06's, which may itself be too wide."], "caution": "The crystal's structure or ground state is in some doubt; see the notes after the results.", "values": {"sites": {"Au": {"isomer_shift_mm_per_s": null, "quadrupole_splitting_mm_per_s": -0.29, "Vzz_1e21_V_per_m2": -2.75, "asymmetry": 0, "Vzz_axis": "along c"}}}, "structure": {"cell": {"a": 7.7, "c": 6.928}, "sites": [["Cs", "6h", 0.8376, 0.6752, 0.25], ["Au", "2c", "1/3", "2/3", 0.25], ["O", "2a", 0, 0, 0]], "relaxed_in": "r²SCAN+rVV10", "starting_structure": "a measured one from the Crystallography Open Database"}, "ground_state": {"method": "r²SCAN+rVV10", "program": "dft", "energy_above_hull_meV_per_atom": 0, "magnetic_order": "none"}, "notes_on_the_results": {"notes": ["The parameters are for atoms at rest. Velocities are for the γ ray of 77.3 keV. The splitting has the sign of eQVzz, for the ground level's tabulated quadrupole moment Q of +547 mb (Stone, IAEA, INDC(NDS)-0833, 2021).", "At Au the isomer shift comes out as +7.84 mm/s.", "By Löwdin's projections in the DFT code, Au's d orbitals hold 9.84 electrons, and dxy + dx²−y² − (dxz + dyz)/2 − dz² is −0.01, with z along the axis of Vzz. These counts move charge from anions to cations, so they compare only between sites with like neighbours, and to about 0.03 electron. A positive imbalance makes Vzz more positive, but uneven p orbitals, which aren't counted, often outweigh it.", "The isomer shift is against a source in Pt, from the density at the nucleus by a straight line that is fitted to the measured shifts of 12 sites. It misses those by nearly a fifth of their range, so the shift isn't given as a value.", "The remaining notes are on the crystal's structure and ground state.", "Its volume ends 5% smaller than in the measured structure from which it began, which is beyond the usual error."]}, "run_times": {"this_property": ["r²SCAN+rVV10 single point with electric field gradients (10 atoms, 150 k-points): 11 s on 4 vCPUs (Intel Xeon).", "r²SCAN+rVV10 single point (10 atoms, 150 k-points): 18 s on 4 vCPUs (AMD EPYC).", "Together these used 1.9 vCPU-minutes."]}}